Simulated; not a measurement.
{"formula": "FeZn7", "space_group": "Fm-3m", "property": "magnetic moments under pressure", "method": {"name": "r²SCAN, from cells of slightly less and more volume with the shape and atoms relaxed, at 0 K", "program": "dft", "known_error": "In our tests of r²SCAN on three strongly magnetic metals, the net moment's fall with pressure was within 12% of the measured one in two of them, but three times too small in YFe₂, and in 29 crystals whose d ln m/d ln V was 1 or more, another meta-GGA found no magnetic order in half, and typically differed by a factor of two in the rest."}, "notes": ["The remaining notes are on the crystal's structure and ground state.", "r²SCAN puts the magnetic metals Cr, Fe and Co too low in energy beside many of their compounds, so one that has been made can seem unstable, most of all where that element is among its competing phases.", "r²SCAN can give a metal moments that are too large, or that the real one lacks, and can choose the wrong order."], "values": {"log_moment_slope_with_log_volume": 0.87, "hydrostatic_bulk_modulus_GPa": 101}, "structure": {"cell": {"a": 7.57}, "sites": [["Fe", "4a", 0, 0, 0], ["Zn", "4b", 0.5, 0.5, 0.5], ["Zn", "24d", 0, 0.25, 0.25]], "relaxed_in": "r²SCAN", "starting_structure": "a calculated one from the Alexandria database"}, "ground_state": {"method": "r²SCAN", "program": "dft", "energy_above_hull_meV_per_atom": 27, "magnetic_order": "ferromagnetic"}, "notes_on_the_results": {"notes": ["With 2% less and more volume (steps of 0.02 in ln V), and the shape and atoms relaxed, in the same magnetic order, the pressure changes by +2.11 and −1.92 GPa, which is a bulk modulus of 101 GPa.", "The integral of the spin density's size, which is 0.42 μB per atom, changes by −1.81% when squeezed and by +1.65% when stretched, so d ln m/d ln V is 0.87. The net moment changes by −0.055 and +0.052 μB per formula unit."]}, "run_times": {"this_property": ["r²SCAN relaxation in a fixed cell, 3 runs (8 atoms, 9×9×9 k-mesh, spin-polarised, 1 step): 5 to 8 s each on 16 vCPUs (AMD EPYC), summing to 20 s."]}}